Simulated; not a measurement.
{"material": "amorphous SiO₂/largely crystalline HfO₂ with an oxide layer of 50% Ag and 50% Ba", "family": "dipole layers between amorphous silica and largely crystalline hafnia", "design": {"dopant": "Ag", "codopant": "Ba", "share": 50}, "added_cations_1e14_per_cm2": {"Ag": 3.63, "Ba": 3.63}, "method": "Learned potentials made this structure. NEP89 quenched the two films, and PET-MAD relaxed them, and then, with every mass set to 25 u, melted the middle of the stack at 5000 K, held it at 3200 K for 4.5 ps, cooled it to 1400 K in 9 ps and then to 100 K, and relaxed it. r²SCAN at 500 eV (PAW, Γ point, dipole correction) then relaxed it for up to 12 steps, towards 0.12 eV/Å. Atoms tagged 0 stayed where the potentials put them, and those tagged 2 moved as one body. The undoped stacks' and crystalline oxides' values were calculated beforehand in the DFT code, with the same PAW files. A threshold shift is the vacuum step of a blank, which is the same stack with a layer of HfO₂, less this stack's.", "check_against_measurements": "This method missed its check: for six elements, differences between mean shifts were 0.32 V off, where 0.25 was allowed and predicting no change gives 0.44. That supports a large change's direction, and not its size. The other quantities are unchecked. No measured shift was compared for Ag. No measured shift was compared for Ba.", "limits": "There is no silicon channel, gate metal or fixed charge, and the layer was put at the interface by hand. The potentials have no explicit long-range electrostatics. PET-MAD's energies favour large dipoles more than r²SCAN's do, so it probably exaggerates differences between layers. The slab's free faces can set its gap. The melt's height is fixed by an assumed volume for each oxide, which the added thickness mostly repeats.", "note": "This is one small glass. Its step scatters from glass to glass by 0.6 to 1.2 V, depending on the layer, so only the mean of many is a prediction. A state's shares are as the DFT code divides it among the atoms, and another division would give other shares.", "zero_of_the_shifts": "The blank only adds HfO₂ to HfO₂, which should shift nothing, yet its vacuum step lies 0.26 ± 0.05 V from that of the stack with no layer, for an unknown cause. So the zero of these shifts is unsure by about that much, and those from the blank were mostly more negative than the measured ones.", "threshold_shift_of_all_cells_V": {"mean": -1.157, "standard_error": 0.089, "cells": 121, "mean_from_the_stack_with_no_layer": -0.899}, "r2SCAN": {"vacuum_step_hafnia_less_silica_eV": -1.603, "slab_gap_eV": 2.358, "highest_filled_state_shares": {"O": 0.46, "Si": 0.02, "Hf": 0.0, "Ag": 0.51, "Ba": 0.0}, "lowest_empty_state_shares": {"O": 0.36, "Si": 0.02, "Hf": 0.06, "Ag": 0.54, "Ba": 0.03}, "threshold_shift_V": -0.077, "largest_force_left_eV_per_angstrom": 0.084, "dopants": {"Ag": {"effective_coordination_number": 2.41, "oxygen_bond_angstrom": 2.174, "share_of_its_oxygens_on_Si": 0.5, "share_of_its_oxygens_on_Hf": 0.5}, "Ba": {"effective_coordination_number": 6.18, "oxygen_bond_angstrom": 2.789, "share_of_its_oxygens_on_Si": 0.68, "share_of_its_oxygens_on_Hf": 0.48}}, "Si_O_Si_bridges": 41, "oxygens_on_one_Si": 14, "O_O_bonds": 0}, "structure_from_the_learned_potentials": {"cell_angstrom": [10.5, 10.5, 29.0], "elements": "O O Si O O Si O Si Si O O O Si O O O O O O O O O O Si O O O O O Si Si O Si Si O O O O Si O O O O Si Si O Si Si Si O O Si Si O Si O O O Si O O O Si O Si O O Si O O O Si O O Hf O O O Hf O Hf O O O O O O Hf O O Hf O O O O O Hf O Hf O Hf O Hf O Hf Hf O Hf Hf Hf O Hf O O Hf O O Hf O Hf O Hf O O O O O O O O Hf Hf O Hf O O O O Hf O Hf O O O Ag Ba Ag O O Ba Ba Ag O Ba O O Ag O", "tags": "10111001000001111011110001100110010111100010001010000010110100100001101012122121121112211211112112221122221222212121212211221221111211122221121211111111111111", "positions_angstrom": [[6.353, 7.025, 10.946], [4.267, 9.809, 8.771], [3.128, 1.404, 11.59], [1.296, 2.373, 15.738], [8.845, 6.31, 19.374], [1.011, 0.326, 6.724], [6.202, 9.382, 6.85], [7.596, 10.45, 12.126], [4.406, 6.244, 7.192], [1.91, 1.123, 5.622], [3.037, 5.492, 7.583], [6.726, 3.792, 5.163], [10.164, 8.204, 6.611], [1.105, 6.728, 10.096], [8.672, 0.266, 13.265], [3.847, 2.862, 11.423], [8.374, 3.48, 11.605], [7.624, 4.59, 7.581], [1.932, 9.171, 10.282], [6.357, 9.877, 13.046], [2.01, 1.467, 12.713], [2.693, 1.073, 10.066], [8.337, 10.475, 7.841], [10.288, 6.881, 9.152], [7.386, 8.302, 8.889], [2.267, 4.021, 9.435], [8.024, 9.133, 11.261], [5.408, 3.419, 7.444], [9.9, 5.67, 8.146], [4.899, 0.02, 13.451], [4.845, 6.603, 11.494], [10.489, 1.35, 7.429], [3.357, 1.663, 6.149], [3.042, 4.201, 10.895], [8.288, 2.269, 6.509], [8.83, 5.863, 16.966], [1.996, 4.588, 12.054], [4.376, 5.179, 10.86], [7.641, 7.842, 10.384], [9.252, 4.658, 5.659], [2.946, 2.609, 7.43], [0.332, 9.541, 5.998], [3.619, 7.568, 11.085], [2.288, 4.052, 7.758], [7.985, 3.82, 6.191], [8.599, 2.178, 9.145], [7.724, 2.618, 10.448], [4.647, 9.438, 7.23], [2.742, 10.169, 9.304], [0.233, 6.815, 5.976], [1.908, 10.267, 7.948], [6.268, 4.406, 8.434], [8.918, 1.454, 7.747], [4.84, 5.424, 5.826], [8.337, 4.838, 15.806], [10.433, 8.205, 8.225], [1.33, 7.669, 12.53], [6.522, 3.598, 9.813], [7.622, 9.087, 7.504], [9.027, 6.932, 10.257], [4.16, 0.255, 6.377], [5.475, 5.844, 8.401], [10.423, 2.313, 16.52], [4.175, 7.852, 6.983], [10.364, 5.351, 6.614], [8.543, 8.26, 6.451], [1.026, 4.237, 6.757], [1.997, 7.774, 11.095], [0.192, 2.5, 18.188], [4.233, 2.712, 5.233], [7.166, 1.211, 11.156], [5.255, 3.833, 5.848], [4.999, 6.486, 13.096], [6.73, 0.733, 23.777], [6.309, 2.514, 19.537], [6.733, 4.233, 23.787], [1.479, 0.731, 23.778], [8.477, 9.101, 18.598], [2.775, 9.474, 23.408], [5.829, 7.658, 15.961], [6.951, 5.838, 19.76], [9.5, 2.481, 22.018], [5.49, 0.745, 20.228], [7.776, 1.02, 19.157], [9.569, 0.928, 16.59], [9.172, 7.733, 23.83], [6.778, 5.98, 21.825], [9.606, 4.544, 18.514], [5.614, 4.304, 20.244], [6.775, 9.483, 21.82], [2.154, 5.989, 19.595], [0.582, 9.461, 18.191], [3.144, 7.968, 19.438], [3.651, 5.799, 18.183], [6.779, 2.489, 21.823], [9.952, 8.147, 16.167], [4.324, 7.386, 14.856], [1.527, 5.977, 21.825], [2.777, 2.477, 23.411], [6.731, 7.734, 23.779], [6.66, 9.688, 19.597], [7.816, 3.899, 19.073], [8.026, 9.48, 23.404], [4.247, 9.476, 22.018], [0.113, 0.731, 22.304], [8.028, 2.479, 23.408], [3.288, 8.019, 16.518], [8.027, 5.98, 23.41], [2.776, 5.975, 23.413], [0.112, 7.73, 22.304], [3.92, 7.727, 23.835], [5.082, 4.634, 17.093], [3.925, 4.225, 23.837], [0.21, 0.708, 20.208], [5.361, 7.727, 22.308], [5.949, 7.729, 20.045], [4.25, 5.977, 22.025], [9.586, 0.369, 18.558], [1.479, 7.727, 23.78], [0.116, 4.23, 22.308], [0.175, 4.165, 20.184], [1.832, 9.452, 19.754], [9.172, 0.727, 23.829], [9.498, 9.481, 22.012], [6.108, 6.113, 17.991], [3.92, 0.722, 23.831], [1.53, 2.487, 21.824], [2.606, 0.789, 19.18], [0.583, 7.715, 20.086], [2.72, 4.054, 19.752], [4.658, 7.672, 17.933], [5.366, 4.229, 22.312], [5.07, 1.307, 14.403], [1.635, 2.471, 19.764], [4.076, 5.272, 15.478], [4.252, 2.48, 22.024], [1.525, 9.478, 21.821], [9.175, 4.228, 23.831], [5.361, 0.727, 22.305], [6.796, 4.315, 15.996], [9.949, 7.63, 18.057], [1.482, 4.23, 23.786], [5.484, 9.548, 18.034], [9.5, 5.98, 22.021], [0.104, 0.816, 12.948], [7.83, 9.411, 15.437], [1.831, 3.473, 13.942], [0.774, 5.914, 18.084], [4.117, 9.334, 14.24], [6.143, 3.773, 13.32], [3.573, 0.536, 16.471], [0.605, 8.008, 14.454], [9.395, 3.595, 16.402], [10.064, 5.292, 12.252], [4.258, 0.323, 11.996], [8.573, 5.103, 14.273], [1.917, 5.5, 16.09], [5.174, 2.789, 17.903]]}, "structure_after_r2SCAN": {"cell_angstrom": [10.5, 10.5, 29.0], "elements": "O O Si O O Si O Si Si O O O Si O O O O O O O O O O Si O O O O O Si Si O Si Si O O O O Si O O O O Si Si O Si Si Si O O Si Si O Si O O O Si O O O Si O Si O O Si O O O Si O O Hf O O O Hf O Hf O O O O O O Hf O O Hf O O O O O Hf O Hf O Hf O Hf O Hf Hf O Hf Hf Hf O Hf O O Hf O O Hf O Hf O Hf O O O O O O O O Hf Hf O Hf O O O O Hf O Hf O O O Ag Ba Ag O O Ba Ba Ag O Ba O O Ag O", "tags": "10111001000001111011110001100110010111100010001010000010110100100001101012122121121112211211112112221122221222212121212211221221111211122221121211111111111111", "positions_angstrom": [[6.405, 6.978, 10.895], [4.267, 9.809, 8.771], [3.122, 1.399, 11.533], [1.326, 2.373, 15.567], [8.877, 6.351, 19.144], [1.011, 0.326, 6.724], [6.202, 9.382, 6.85], [7.614, 10.446, 12.064], [4.406, 6.244, 7.192], [1.91, 1.123, 5.622], [3.037, 5.492, 7.583], [6.726, 3.792, 5.163], [10.164, 8.204, 6.611], [1.115, 6.727, 10.075], [8.681, 0.29, 13.196], [3.857, 2.846, 11.376], [8.357, 3.434, 11.602], [7.624, 4.59, 7.581], [1.94, 9.18, 10.284], [6.357, 9.868, 12.949], [2.048, 1.455, 12.7], [2.627, 1.1, 10.024], [8.337, 10.475, 7.841], [10.288, 6.881, 9.152], [7.386, 8.302, 8.889], [2.25, 4.018, 9.426], [8.075, 9.117, 11.239], [5.408, 3.419, 7.444], [9.9, 5.67, 8.146], [4.897, 0.027, 13.302], [4.873, 6.586, 11.36], [10.489, 1.35, 7.429], [3.357, 1.663, 6.149], [3.08, 4.193, 10.846], [8.288, 2.269, 6.509], [8.834, 5.921, 16.751], [2.076, 4.633, 12.017], [4.43, 5.132, 10.781], [7.673, 7.831, 10.369], [9.252, 4.658, 5.659], [2.946, 2.609, 7.43], [0.332, 9.541, 5.998], [3.677, 7.533, 10.849], [2.288, 4.052, 7.758], [7.985, 3.82, 6.191], [8.599, 2.178, 9.145], [7.708, 2.595, 10.431], [4.647, 9.438, 7.23], [2.742, 10.178, 9.299], [0.233, 6.815, 5.976], [1.908, 10.267, 7.948], [6.268, 4.406, 8.434], [8.918, 1.454, 7.747], [4.84, 5.424, 5.826], [8.326, 4.908, 15.59], [10.433, 8.205, 8.225], [1.561, 7.613, 12.52], [6.522, 3.593, 9.808], [7.622, 9.087, 7.504], [9.044, 6.914, 10.253], [4.16, 0.255, 6.377], [5.475, 5.844, 8.401], [10.414, 2.364, 16.282], [4.175, 7.852, 6.983], [10.364, 5.351, 6.614], [8.543, 8.26, 6.451], [1.026, 4.237, 6.757], [2.068, 7.751, 11.024], [0.171, 2.546, 17.947], [4.233, 2.712, 5.233], [7.145, 1.177, 11.088], [5.255, 3.833, 5.848], [4.966, 6.508, 12.958], [6.784, 0.785, 23.513], [6.345, 2.553, 19.269], [6.787, 4.284, 23.523], [1.533, 0.783, 23.514], [8.489, 9.15, 18.35], [2.828, 9.525, 23.145], [5.747, 7.665, 15.75], [6.98, 5.878, 19.497], [9.554, 2.533, 21.754], [5.527, 0.792, 19.969], [7.793, 1.059, 18.871], [9.545, 0.992, 16.341], [9.226, 7.785, 23.566], [6.832, 6.031, 21.562], [9.636, 4.594, 18.261], [5.65, 4.347, 19.978], [6.829, 9.535, 21.556], [2.17, 6.036, 19.345], [0.589, 9.508, 17.931], [3.154, 8.025, 19.21], [3.677, 5.847, 17.97], [6.833, 2.541, 21.56], [9.898, 8.218, 15.94], [4.231, 7.419, 14.656], [1.581, 6.029, 21.562], [2.831, 2.529, 23.147], [6.785, 7.786, 23.515], [6.685, 9.735, 19.332], [7.853, 3.94, 18.817], [8.08, 9.531, 23.14], [4.301, 9.527, 21.754], [0.167, 0.783, 22.04], [8.081, 2.531, 23.144], [3.22, 8.013, 16.335], [8.081, 6.032, 23.147], [2.83, 6.027, 23.149], [0.166, 7.782, 22.041], [3.974, 7.779, 23.572], [5.074, 4.66, 16.882], [3.979, 4.277, 23.574], [0.235, 0.754, 19.949], [5.415, 7.779, 22.044], [5.972, 7.777, 19.791], [4.303, 6.029, 21.761], [9.608, 0.421, 18.297], [1.533, 7.779, 23.517], [0.17, 4.282, 22.044], [0.224, 4.225, 19.927], [1.842, 9.506, 19.493], [9.225, 0.779, 23.565], [9.552, 9.533, 21.748], [6.122, 6.154, 17.748], [3.973, 0.774, 23.567], [1.583, 2.539, 21.56], [2.617, 0.837, 18.92], [0.599, 7.778, 19.843], [2.744, 4.089, 19.468], [4.672, 7.705, 17.7], [5.42, 4.281, 22.048], [5.062, 1.335, 14.221], [1.655, 2.524, 19.5], [4.065, 5.255, 15.281], [4.306, 2.532, 21.76], [1.579, 9.53, 21.558], [9.229, 4.28, 23.567], [5.415, 0.779, 22.042], [6.813, 4.34, 15.808], [9.948, 7.678, 17.822], [1.536, 4.282, 23.522], [5.528, 9.583, 17.765], [9.553, 6.032, 21.758], [0.134, 0.798, 12.897], [7.736, 9.441, 15.335], [1.941, 3.548, 13.876], [0.794, 5.974, 17.842], [4.076, 9.37, 14.084], [6.086, 3.814, 13.19], [3.526, 0.599, 16.25], [0.588, 7.989, 14.295], [9.437, 3.677, 16.123], [10.099, 5.201, 12.136], [4.261, 0.296, 11.84], [8.514, 5.25, 14.067], [1.848, 5.741, 15.755], [5.192, 2.797, 17.654]]}, "run_times": ["melt and quench of 2 cells with the learned potential PET-MAD, 64 runs (158 atoms): 1,926 to 5,491 s each on 4 vCPUs (AMD EPYC, Intel Xeon).", "r²SCAN relaxation, 122 runs (158 atoms): 113 to 1,238 s each on 16 vCPUs (AMD EPYC, Intel Xeon).", "HSE06 single point, 3 runs (158 atoms): 436 to 869 s each on 16 vCPUs (AMD EPYC, Intel Xeon)."]}